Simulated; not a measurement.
{"formula": "MgTe", "space_group": "P6_3mc", "property": "the band gap in LAK, TASK, mTASK or HLE17, semilocal stand-ins for a hybrid", "method": {"name": "a meta-GGA made for gaps, starting from the crystal as relaxed in r²SCAN+rVV10", "program": "VASP 6.6.1", "settings": {"functional": "mTASK"}, "run_in": "mTASK", "in_general": "Each meta-GGA is self-consistent on the ground state's structure and magnetic order, without spin–orbit coupling. In our tests against measured gaps, mean errors for s–p semiconductors and wide-gap insulators were: TASK +0.1 and −0.5 eV, mTASK +0.4 and +0.5, LAK −0.2 and −2.4, HLE17 −0.3 and −1.7, and r²SCAN −0.6 and −2.5. All were low for oxides with empty d shells, and TASK averaged −0.7 in oxides and fluorides. VASP gives the levels, and our own scripts find the band edges. Any check in GPAW calls Libxc through a wrapper of our own for LAK and HLE17, and makes some of its PAW files afresh."}, "structure": {"cell": {"a": 4.559, "c": 7.426}, "sites": [["Mg", "2b", "1/3", "2/3", 0], ["Te", "2b", "1/3", "2/3", 0.3762]], "relaxed_in": "r²SCAN+rVV10", "starting_structure": "a measured one from the Crystallography Open Database"}, "values": {"band_gap_in_mTASK_in_eV": 5.35, "excess_of_the_least_direct_gap_over_the_band_gap_in_mTASK_in_eV": 0.17}, "notes_on_the_results": {"notes": ["Band gap in mTASK, by VASP, on the structure that r²SCAN+rVV10 gave: 5.35 eV, indirect, from Γ to a point near k = (0.5, 0, 0.33). The least direct gap is 5.52 eV, at Γ. Here k is in the reciprocal axes of the conventional cell.", "Band gap in r²SCAN+rVV10 itself, by our DFT code in the ground state: 3.16 eV, direct, at Γ."]}, "run_times": {"this_calculation": ["VASP, mTASK ground state and band-edge search (4 atoms, 75 k-points): 96 s on 16 vCPUs (AMD EPYC)."]}}